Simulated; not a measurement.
{"formula": "HfZrTiNi2Pd2As4", "space_group": "Pm", "property": "plasma frequency and Fermi velocity", "method": {"name": "r²SCAN", "program": "The DFT code and BoltzTraP2 26.3.1", "known_error": "In our tests on 28 metals, its plasma frequencies missed the measured ones by 13% in the median and were mostly too high, most of all in the magnets Fe and FeSn, at 1.7 and 2.6 times the measured."}, "notes": ["BoltzTraP2 interpolated the bands from 2275 irreducible k-points. The sums over the Fermi surface are at 300 K, without spin–orbit coupling. The plasma frequency is Drude's, unscreened. All electrons are taken to have one mean free path λ, which isn't calculated. Correlations that make electrons heavier are left out."], "caution": "Some of these results are doubtful; see the notes after them.", "structure": {"cell": {"a": 6.491, "b": 3.834, "c": 7.342, "beta": 91.04}, "sites": [["Hf", "1a", 0, 0, 0], ["Zr", "1b", 0.4447, 0.5, 0.5124], ["Ti", "1a", 0.5144, 0, 0.1265], ["Ni", "1a", 0.5968, 0, 0.7693], ["Ni", "1b", 0.3549, 0.5, 0.8782], ["Pd", "1a", 0.1187, 0, 0.3836], ["Pd", "1b", 0.819, 0.5, 0.256], ["As", "1a", 0.222, 0, 0.7118], ["As", "1a", 0.7269, 0, 0.4592], ["As", "1b", 0.2398, 0.5, 0.1784], ["As", "1b", 0.7214, 0.5, 0.9161]], "relaxed_in": "r²SCAN", "starting_structure": "a calculated one from the Open Quantum Materials Database"}, "values": {"plasma_frequency_eV": 0.95, "rms_fermi_velocity_1e5_m_per_s": 1.95, "resistivity_times_mean_free_path_1e-16_ohm_m2": 117, "lowest_plasma_frequency_eV": 0.72, "highest_plasma_frequency_eV": 1.09, "resistivity_times_mean_free_path_along_best_axis_1e-16_ohm_m2": 92.7, "resistivity_times_mean_free_path_along_worst_axis_1e-16_ohm_m2": 197}, "ground_state": {"method": "r²SCAN", "program": "dft", "energy_above_hull_meV_per_atom": 21, "magnetic_order": "none"}, "notes_on_the_results": {"notes": ["The plasma frequency is 1.09 eV at 14° from [10−1], 1.00 along b and 0.72 at 6° from [101], with a root mean square of 0.95. On their own k-mesh, these sums have 0.15 states per eV and atom at the Fermi level.", "The resistivity times λ is 92.7 × 10⁻¹⁶ Ω m² at 15° from [10−1], 103 along b and 197 at 8° from [101], with a harmonic mean of 117.", "In this method it has few carriers, whose number rests on a slight overlap of the bands, so these figures are only rough."]}, "run_times": {"this_property": ["r²SCAN single point with band energies, 8 runs (11 atoms, 240 k-points): from 20 s (bands at 120 k-points) to 2.3 min (bands at 310 k-points) on 16 vCPUs (Intel Xeon), summing to 9.6 min.", "BoltzTraP2, band interpolation and Boltzmann transport, 4 runs (11 atoms): from 3 s (3 bands, 120 irreducible k-points) to 28 s (4 bands, 2,275 irreducible k-points) on 4 vCPUs (AMD EPYC), summing to 39 s.", "Together these used 2.6 vCPU-hours."]}}